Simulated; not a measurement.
{"formula": "Y6RhAl2", "space_group": "P-62m", "property": "magnetic moments under pressure", "method": {"name": "r²SCAN, from cells of slightly less and more volume with the shape and atoms relaxed, at 0 K", "program": "dft", "known_error": "In our tests of r²SCAN on three strongly magnetic metals, the net moment's fall with pressure was within 12% of the measured one in two of them, but three times too small in YFe₂, and in 29 crystals whose d ln m/d ln V was 1 or more, another meta-GGA found no magnetic order in half, and typically differed by a factor of two in the rest."}, "notes": ["The remaining notes are on the crystal's structure and ground state.", "r²SCAN can give a metal moments that are too large, or that the real one lacks, and can choose the wrong order."], "values": {"log_moment_slope_with_log_volume": 0.22, "hydrostatic_bulk_modulus_GPa": 57.5}, "structure": {"cell": {"a": 8.561, "c": 3.809}, "sites": [["Y", "3f", 0.4048, 0, 0], ["Y", "3g", 0.7552, 0, 0.5], ["Rh", "1a", 0, 0, 0], ["Al", "2d", "1/3", "2/3", 0.5]], "relaxed_in": "r²SCAN", "starting_structure": "a calculated one from the Alexandria database"}, "ground_state": {"method": "r²SCAN", "program": "dft", "energy_above_hull_meV_per_atom": 46, "magnetic_order": "ferromagnetic"}, "notes_on_the_results": {"notes": ["With 2% less and more volume (steps of 0.02 in ln V), and the shape and atoms relaxed, in the same magnetic order, the pressure changes by +1.19 and −1.11 GPa, which is a bulk modulus of 57.5 GPa. Each 1% of volume changes a by 0.35% and c by 0.30%.", "The integral of the spin density's size, which is 0.42 μB per atom, changes by −0.50% when squeezed and by +0.36% when stretched, so d ln m/d ln V is 0.22. The net moment changes by +0.039 and −0.039 μB per formula unit."]}, "run_times": {"this_property": ["r²SCAN relaxation in a fixed cell, 5 runs (9 atoms, 468 k-points, spin-polarised): from 31 s (1 step) to 67 s (3 steps) on 16 vCPUs (Intel Xeon), summing to 4.0 min."]}}